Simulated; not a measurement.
{"formula": "Tl2RuBr6", "space_group": "P4/mnc", "property": "magnetic ordering temperature, exchange couplings and magnons", "method": {"name": "r²SCAN+rVV10 fit to collinear orders' energies, with a classical Monte Carlo", "program": "The DFT code and UppASD 6.0.2", "known_error": "On insulators in our tests, it came within a quarter of the measured ordering temperature for 8 of 17, and was mostly too high."}, "notes": ["The couplings are from the energies of collinear orders, with the relaxed crystal held. 9 runs were made, in cells of up to 36 atoms. The k-meshes have 18 to 36 points. The order's distortion, which is averaged out of the structure, is left out of these runs too. It lowers the calculated order, so the model can understate that order's stability and its ordering temperature.", "The Curie–Weiss temperature is much rougher than an ordering temperature, and can have the wrong sign where couplings compete.", "With the same couplings, quantum spins S would have mean-field and Curie–Weiss temperatures (S + 1)/S times as large as these classical ones.", "The values leave out spin–orbit coupling.", "The remaining notes are on the crystal's structure and ground state.", "Without a U, the gap in r²SCAN+rVV10 of a compound with moments on an open d shell can be several times too narrow.", "The magnetic orders were compared without spin–orbit coupling, which is strong on Ru, and can change which is lowest.", "r²SCAN+rVV10 can choose the wrong magnetic order, or give one to a crystal that really has none."], "caution": "Some of these results are doubtful; see the notes after them.", "values": {"neel_temperature_K": null}, "structure": {"cell": {"a": 6.996, "c": 10.7}, "sites": [["Tl", "4d", 0, 0.5, 0.25], ["Ru", "2a", 0, 0, 0], ["Br", "4e", 0, 0, 0.234], ["Br", "8h", 0.2082, 0.286, 0]], "relaxed_in": "r²SCAN+rVV10", "starting_structure": "a calculated one from the Alexandria database"}, "ground_state": {"method": "r²SCAN+rVV10", "program": "dft", "energy_above_hull_meV_per_atom": 0, "magnetic_order": "antiferromagnetic"}, "notes_on_the_results": {"notes": ["The fit is too poor for any of the figures below to be given as a value. Such a misfit comes from couplings of more than two spins, from orbitals that are filled differently in different orders, or from longer couplings than could be fitted.", "They are fitted to E = −Σ J e·e over pairs of unit vectors, so a positive J favours parallel spins. There are 2 couplings, out to 7.3 Å, which take in those of longer bonds. Of the couplings, 1 is too small to tell from none, and taken as none. The fit misses the energies by 5.4 meV per spin, where those energies span 26 meV per spin. The spins are Ru 2.0 μB, by the orders' net moments.", "The chief couplings in meV, each with the first atom's number of such neighbours and how their spins lie: Ru–Ru −5.35 (4 at 7.00 Å, opposed).", "All of one atom's couplings add up to: Ru +21.4 meV. In such a sum each counts as positive where it favours this order. In the model, parallel spins lie 21 meV per spin above this order, with the structure held.", "In the model this order is stable against every small turn, so no spiral, canting or other order lies lower.", "In a classical Monte Carlo (UppASD) it orders at 36 K, against 83 K in mean field. In one direction its order has next to no stiffness, since its layers or chains are hardly coupled or since couplings cancel, and a lone layer or chain of such spins never quite orders. So the Monte Carlo's figure is only an estimate: the temperature at which the order spreads across the finite sample that was simulated, or across one of its layers. Whether and where the real crystal orders would depend on its anisotropy and on quantum fluctuations, which are left out. The Curie–Weiss temperature is −83 K for these classical spins.", "Magnons, by UppASD's linear spin-wave theory without anisotropy: their band is 21 meV wide, and long waves travel at 16 km/s in the fastest direction. The long waves' speed in the slowest direction couldn't be settled.", "The remaining notes are on the crystal's structure and ground state.", "The crystal's relaxation moved far from the starting structure.", "The crystal's relaxation began in space group P2_1/c with 18 atoms in the primitive cell, and ended within 0.03 Å of the higher symmetry of space group P4/mnc.", "In its magnetic order, a distortion strains the crystal by up to 0.5% and shifts atoms by up to 0.01 Å, which is averaged out in the structure that is given.", "The ground state's band edges weren't searched for again with spin–orbit coupling, so its gap with that may be too wide."]}, "run_times": {"this_property": ["r²SCAN+rVV10 single point, 9 runs (spin-polarised): from 22 s (18 atoms, 36 k-points) to 96 s (36 atoms, 24 k-points) on 16 vCPUs (Intel Xeon), summing to 8.1 min.", "UppASD, classical Heisenberg Monte Carlo temperature scan with the model's ground state and spin waves (4 spins and 8 couplings per cell, supercells of some thousands of spins): 43 s on 16 vCPUs (AMD EPYC).", "Together these used 2.4 vCPU-hours."]}}